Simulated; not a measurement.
{"film": "amorphous Ga–Zn oxide (Ga:Zn = 1:5)", "defect": "one H in an oxygen vacancy", "method": "Plane-wave PAW DFT in VASP 6.6.1, with the potentials In_d, Ga_d_GW, Zn, O and H, at 450 eV, in a periodic amorphous cell of about 72 metal atoms, made self-consistent at the one k-point (¼, ¼, ¼). Each run begins with a rough one in PBEsol, which in a charged cell gives a BRMIX warning, as it starts from neutral atoms. Every run is a single point at a structure that r²SCAN relaxed in our DFT code, in a cell that a learned potential had quenched. A defect's structure is a minimum from a search about one site. It needn't be the lowest there, nor its charge the stable one. The cell has one defect for about 100 O, and a uniform background cancels any charge. Its O are matched to the perfect film's by the least movement, which also names any vacant site, and a distance from the defect is from the nearest of that site and its H. r²SCAN and LAK are meta-GGAs, and HSE06 is a screened hybrid. A hyperfine coupling, as ESR or ENDOR sees it, is between the cell's one unpaired electron and a nucleus, with the atoms at rest, scalar relativity and no spin–orbit coupling. It has an isotropic (Fermi contact) part and a dipolar one, and its principal values include both. The core's polarisation is included for O, and left out for the metals. The nuclear g-factors are 5.586 for ¹H, −0.758 for ¹⁷O, 1.231 for ¹¹⁵In, 1.344 for ⁶⁹Ga and 0.350 for ⁶⁷Zn, from PySCF's table. An atom's spin is that within its own sphere, so the atoms' spins add up to less than one, and H's small sphere holds only about 37% of a neutral H atom's. The spread is the share of the atoms over which the spin lies, by the participation ratio of their spins' sizes. The pattern's standard deviation is that in field of all the ESR lines together, resolved splittings included, from the couplings of all the cell's In, Ga and H, taken as those isotopes, over all directions, at a g of 2 and in a much greater field. It isn't one line's width, and where one nucleus gives most of it, ESR may see separate lines. In, Ga and Zn count as bonded to O within 2.65, 2.35 and 2.5 Å, and to H within 2.45, 2.2 and 2.25, and H to O within 1.3.", "film's_making": "The film is modelled by 7 cubic, periodic and stoichiometric cells of 150 atoms, with no surface and no hydrogen of their own. A learned potential cooled each from a melt, at 30 K/ps from 1,900 to 700 K, at no pressure. Most compositions were cooled more slowly, but those like this one then tend to crystallise. 1 more of this film's cells was dropped for beginning to crystallise. r²SCAN relaxed the cells to zero pressure, though a cube keeps a shear stress of about 1 GPa, and aged them: it put a vacancy (neutral, and +2) or a proton at each O, or a hydride beside each metal atom, relaxed, undid that and relaxed again, and kept any form that was over 0.04 eV lower with no O–O or metal–metal bond. A wider search can still find lower ones. A sputtered or ALD film isn't made so, and its structure may differ.", "known_errors": "Such a form is almost never the stable one, and many sites have none. Of about 2,100, 99% lay over the mean of the two neighbouring charges in HSE06, and a neutral H atom by 1.7 to 3.2 eV. In eight small radicals in r²SCAN, each element's largest principal values were on average within 3% of those of PySCF with all electrons. In another, whose spin lies in a p orbital of O, r²SCAN's isotropic part there was 50% too large, and HSE06's 4%. At a Zn with spin in its d shell, the core's term that is left out can exceed the isotropic coupling. In six defects' cells in r²SCAN, four k-points moved the largest isotropic coupling by at most 3%, though in three the gap closed, so a larger cell, which wasn't tried, might not hold the electron so. LAK's and HSE06's values are at r²SCAN's structure, and would differ at their own. No second code has repeated a film.", "lab_check": "Against the largest principal values at ten nuclei, of interstitial Zn in ZnSe, H in CaF₂, muonium in MgO and the radicals ZnH, GaO and InO, HSE06's median miss was 5%, with eight within 30%, which passes our bars of 15% and three quarters. r²SCAN's was 5%, and LAK's 6%. But the only Ga and In among them, in GaO and InO, were 46 and 68% too small in HSE06, 30 and 44% in r²SCAN, and 10 and 12% in LAK. We found no measured coupling of a vacancy, or in a film.", "series": "Hyperfine couplings: single H atoms in oxygen vacancies in amorphous Ga–Zn oxide (Ga:Zn = 1:5)", "cell": {"name": "cell 1, site 76", "atoms_with_no_defect": "Ga12 Zn60 O78", "side_Å": 12.43, "film's_density_g/cm³": 5.27}, "charge": "0", "hydrogen_is": "H on metal", "metals_about_the_vacant_site_in_the_perfect_film": "Zn4", "atoms_within_4_Å_of_the_defect_or_described_below,_by_their_numbers_in_this_cell,_xyz_in_Å": "the vacant site: 0.42 -0.01 -0.34; H 149: 0.00 0.00 0.00; Zn 66: -0.73 -0.57 1.31; Zn 45: -0.89 -0.14 -1.45; Zn 30: 0.65 1.96 -1.37; O 131: 0.49 -1.58 -2.16; Zn 21: 2.18 -1.77 -1.28; O 74: 0.16 2.71 0.32; O 144: 2.89 -0.95 0.49; O 87: -0.80 0.94 2.60; O 123: 0.57 -1.82 2.27; O 101: -2.02 -1.80 -1.29; Ga 11: 0.42 2.18 2.01; O 116: -2.06 1.53 -1.74; O 111: -2.41 -1.33 1.70; O 146: 1.92 1.26 2.58; Zn 47: 2.17 -2.57 1.43; Zn 15: -0.59 -3.16 -1.76; Zn 61: 0.97 -0.31 3.51; Zn 16: -3.23 1.76 -0.22; O 103: 2.17 2.83 -2.12; Zn 32: 0.80 -1.01 -3.98; Zn 55: 3.42 0.15 2.08; Zn 20: -2.80 -2.65 0.40; Zn 56: 4.33 -0.32 -0.54", "about_this_form": ["In r²SCAN this form's highest filled level lies over the conduction edge or within 0.3 eV of it, so in a larger cell the band may take its electrons."], "electrons": "one more than O²⁻, OH⁻, H⁻ and H₂ need", "spin's_spread": {"r²SCAN": 0.065, "LAK": 0.059, "HSE06": 0.047}, "atom_with_the_most_spin_in_its_sphere": {"r²SCAN": "Zn 30", "LAK": "Zn 30", "HSE06": "Zn 30"}, "nuclei,_which_are_any_H_and_the_atoms_with_the_most_spin_or_contact_density": [{"nucleus": "¹H of atom 149", "neighbours_(and_how_many_O_each_metal_has)": "Zn at 1.60 Å (3 O), Zn at 1.70 Å (3 O); nearest O at 2.72 and 2.73 Å", "spin_in_s,_p_and_d": {"r²SCAN": "0.015 0.001 0.000", "LAK": "0.012 0.002 0.000", "HSE06": "0.014 0.002 0.000"}, "isotropic_coupling_MHz": {"r²SCAN": 62.1, "LAK": 50.1, "HSE06": 53.3}, "principal_values_MHz": {"r²SCAN": [57.9, 58.3, 70.2], "LAK": [45.4, 45.5, 59.4], "HSE06": [48.1, 48.4, 63.4]}}, {"nucleus": "⁶⁷Zn of atom 30", "neighbours": "O at 1.91 and 1.91 Å; nearest metal Zn at 2.61 Å", "from_the_defect_Å": 2.23, "in_the_perfect_film": "O at 1.85, 1.89 and 1.91 Å; nearest metal Zn at 2.87 Å", "moved_from_there_Å": 0.61, "spin_in_s,_p_and_d": {"r²SCAN": "0.107 0.051 0.001", "LAK": "0.118 0.058 -0.001", "HSE06": "0.124 0.056 0.003"}, "isotropic_coupling_MHz": {"r²SCAN": 502, "LAK": 532, "HSE06": 561}, "principal_values_MHz": {"r²SCAN": [493, 496, 516], "LAK": [523, 525, 548], "HSE06": [551, 554, 578]}}, {"nucleus": "⁶⁷Zn of atom 45", "neighbours": "O at 2.01, 2.07 and 2.11 Å; H at 1.70 Å; nearest metal Zn at 2.61 Å", "from_the_defect_Å": 1.7, "in_the_perfect_film": "O at 1.96, 1.98, 2.02 and 2.10 Å; nearest metal Zn at 2.87 Å", "moved_from_there_Å": 0.29, "spin_in_s,_p_and_d": {"r²SCAN": "0.023 0.026 0.011", "LAK": "0.023 0.027 0.009", "HSE06": "0.027 0.030 0.011"}, "isotropic_coupling_MHz": {"r²SCAN": 105, "LAK": 101, "HSE06": 122}, "principal_values_MHz": {"r²SCAN": [99, 101, 116], "LAK": [94, 96, 113], "HSE06": [115, 117, 134]}}, {"nucleus": "¹⁷O of atom 116", "neighbours_(and_how_many_O_each_metal_has)": "Zn at 1.93 Å (3 O), Zn at 2.03 Å (4 O), Zn at 2.07 Å (3 O), Zn at 2.14 Å (4 O)", "from_the_defect_Å": 3.1, "in_the_perfect_film": "Zn at 1.92 Å (3 O), Zn at 2.02 Å (4 O), Zn at 2.06 Å (4 O), Zn at 2.15 Å (4 O)", "moved_from_there_Å": 0.09, "spin_in_s,_p_and_d": {"r²SCAN": "0.013 0.031 0.000", "LAK": "0.013 0.038 0.000", "HSE06": "0.014 0.033 0.000"}, "isotropic_coupling_MHz": {"r²SCAN": -117, "LAK": -119, "HSE06": -130}, "principal_values_MHz": {"r²SCAN": [-111, -111, -130], "LAK": [-112, -113, -132], "HSE06": [-122, -123, -144]}}, {"nucleus": "¹⁷O of atom 103", "neighbours_(and_how_many_O_each_metal_has)": "Ga at 1.83 Å (4 O), Zn at 1.91 Å (2 O), Zn at 1.95 Å (4 O)", "from_the_defect_Å": 3.79, "in_the_perfect_film": "Ga at 1.85 Å (4 O), Zn at 1.85 Å (3 O), Zn at 1.98 Å (4 O)", "moved_from_there_Å": 0.27, "spin_in_s,_p_and_d": {"r²SCAN": "0.008 0.025 0.000", "LAK": "0.008 0.031 0.000", "HSE06": "0.008 0.026 0.000"}, "isotropic_coupling_MHz": {"r²SCAN": -70.5, "LAK": -70.6, "HSE06": -73.6}, "principal_values_MHz": {"r²SCAN": [-65.1, -65.5, -80.9], "LAK": [-64.8, -65.0, -82.0], "HSE06": [-67.6, -68.3, -85.0]}}, {"nucleus": "⁶⁷Zn of atom 66", "neighbours": "O at 1.88, 1.98 and 2.04 Å; H at 1.60 Å; nearest metal Zn at 2.79 Å", "from_the_defect_Å": 1.6, "in_the_perfect_film": "O at 1.90, 1.94, 2.01 and 2.04 Å; nearest metal Zn at 2.74 Å", "moved_from_there_Å": 0.16, "spin_in_s,_p_and_d": {"r²SCAN": "0.014 0.016 0.002", "LAK": "0.016 0.017 0.001", "HSE06": "0.017 0.016 0.001"}, "isotropic_coupling_MHz": {"r²SCAN": 63.6, "LAK": 68.4, "HSE06": 73.5}, "principal_values_MHz": {"r²SCAN": [60.5, 60.7, 69.7], "LAK": [65.3, 65.5, 74.4], "HSE06": [70.4, 70.5, 79.5]}}, {"nucleus": "⁶⁷Zn of atom 16", "neighbours": "O at 1.83, 1.93 and 2.02 Å; nearest metal Zn at 2.80 Å", "from_the_defect_Å": 3.68, "in_the_perfect_film": "O at 1.83, 1.92 and 2.06 Å; nearest metal Zn at 2.81 Å", "moved_from_there_Å": 0.23, "spin_in_s,_p_and_d": {"r²SCAN": "0.007 0.003 -0.001", "LAK": "0.007 0.003 -0.001", "HSE06": "0.006 0.003 0.000"}, "isotropic_coupling_MHz": {"r²SCAN": 32.5, "LAK": 29.5, "HSE06": 27.2}, "principal_values_MHz": {"r²SCAN": [32.0, 32.0, 33.5], "LAK": [28.9, 29.0, 30.6], "HSE06": [26.7, 26.7, 28.3]}}], "ESR_pattern's_standard_deviation_mT": {"whole": {"r²SCAN": 3.4, "LAK": 2.8, "HSE06": 2.7}, "without_the_nucleus_that_adds_most": {"r²SCAN": 2.1, "LAK": 1.6, "HSE06": 1.6}}, "run_times": ["r²SCAN single point with spin, and hyperfine couplings, in VASP (150 atoms): 1,494 s on 16 vCPUs (AMD EPYC).", "LAK single point with spin, and hyperfine couplings, in VASP (150 atoms): 1,700 s on 16 vCPUs (AMD EPYC).", "HSE06 single point with spin, and hyperfine couplings, in VASP (150 atoms): 3,620 s on 32 vCPUs (AMD EPYC)."]}